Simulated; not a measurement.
{"material": "LaIr₅ on Si(111)", "family": "metallic compounds on silicon and germanium", "design": {"semiconductor": "Si", "face": "(111)", "contact": "LaIr5"}, "name": "LaIr₅ on Si(111)", "semiconductor": "Si", "semiconductor_face": "(111)", "contact": "LaIr5", "contact_structure": "relaxed from COD 1523280", "contact_space_group": "P6/mmm", "spin": "none, so any magnetic order is left out", "terminating_element": null, "segregated_element": null, "method": "Periodic cells of alternating semiconductor and contact, each with two interfaces and its own orientation of the contact, which takes the strain. The learned potential PET-MAD chose each cell's endings and arrangement. Our DFT code then relaxed all but the semiconductor's middle in r²SCAN (PAW, 480 eV). A barrier joins r²SCAN's Fermi level to the bulk's HSE06 band edges through the electrostatic potential in that middle, with spin–orbit coupling in the valence edge. It and the interface energy are means of the cell's two interfaces. The interface energy is against the bulk semiconductor and the strained contact, whose strain energy is the learned potential's, at the chemical potentials given, which are in the middle of any range that is left free, and against the pure element for any added atoms. That with no reservoir has each cell at the potentials that favour it least, of those that the two crystals allow. A relaxation has settled once its forces are under 0.12 eV/Å and the next step promises under 0.03 eV, or once they are under 0.35 eV/Å and two steps have gained under 0.03 eV.", "check_against_measurements": {"summary": "This method failed its comparison with measurements on such contacts. Against published barriers of 12 compound contacts on Si and Ge, half of them sputtered nitrides and most with one reading, it was 0.30 eV off (root mean square). The difference between two contacts was 0.36 eV off, which is worse than the 0.26 eV of predicting none, and had the right sign in only 7 of 18 pairs that differ by 0.2 eV or more. Three of the nitrides, including the worst miss, had an amorphous layer at the interface, which the calculation lacks, but it fails without them too. SiGe and interface energies are unchecked. So these values are this method's, and aren't known to be a real contact's.", "properties": {}}, "notes": ["every interface is clean and at 0 K; the search lets the outer 3 to 4 Å of each crystal mix, which for a reactive metal can take up most or all of the contact, as that may be only 11 Å thick", "the search is short and can miss the lowest arrangement, and the barriers have no image lowering or band bending", "the k-mesh is shifted to leave out the zone's centre, so states at a band's very edge aren't sampled; a negative barrier means that the Fermi level lies in the band, and its size is rough", "VASP supplied the band edges' small steps from the k-mesh to the true extrema, and the spin–orbit shift"], "caution": "Some of these results are doubtful; see the notes after them.", "electron_barrier_eV": 0.55, "hole_barrier_eV": 0.57, "hse06_band_gap_eV": 1.12, "interface_energy_J_per_m2": -1.93, "interface_energy_with_no_reservoir_J_per_m2": -1.78, "values_are": "means over the cells", "cells_without_a_result": 0, "barrier_standard_error_eV": 0.1, "barrier_standard_error_is": "from the difference between a cell's two interfaces", "chemical_potentials_against_the_elements_eV": {"Si": 0.0, "La": -0.94, "Ir": -0.19}, "cells": [{"contact_face": "(10-11)", "contact_strains_percent": [1.0, -6.3], "area_angstrom2": 64.1, "formula": "Ir43La10Si78", "electron_barrier_eV": 0.52, "hole_barrier_eV": 0.6, "interface_energy_J_per_m2": -2.04, "rough_electron_barriers_at_the_semiconductors_upper_and_lower_faces_from_the_field_in_its_middle_eV": [0.28, 0.75], "depth_of_the_deepest_atom_whose_bonding_differs_from_the_bulks_angstrom": 3.9, "k_mesh": [4, 4, 1], "largest_force_eV_per_angstrom": 0.112, "relaxation_settled": true, "thickest_mixed_layer_angstrom": 4.4, "contact_atoms": 53, "contact_atoms_over_3.6_angstrom_from_the_semiconductors": 19, "structure_from_the_learned_potential": {"lattice_angstrom": [[0.0, 6.662, 0.0], [-9.616, -3.331, 0.0], [3.412, 4.546, 37.807]], "species": ["Ir", "Ir", "La", "La", "Ir", "Ir", "Ir", "Ir", "Si", "Ir", "Si", "Si", "Si", "Si", "Si", "Ir", "Si", "Ir", "Si", "Ir", "Ir", "Ir", "La", "Si", "Si", "Si", "Si", "Si", "Si", "Si", "Si", "Si", "Si", "Si", "Si", "Si", "Si", "Si", "Si", "Si", "Si", "Si", "Si", "Si", "Si", "Si", "Si", "Si", "Si", "Si", "Si", "Si", "Si", "Si", "Si", "Si", "Si", "Si", "Si", "Si", "Si", "Si", "Si", "Si", "Si", "Si", "Si", "Si", "Si", "Si", "Si", "Si", "Si", "Si", "Si", "Si", "Si", "Si", "Si", "Si", "Si", "Si", "Si", "Si", "Ir", "Ir", "Ir", "Si", "Si", "La", "Ir", "Si", "Si", "Ir", "Si", "Si", "Ir", "Si", "Ir", "La", "La", "Si", "Si", "Ir", "Ir", "Ir", "Ir", "Ir", "Ir", "La", "La", "Ir", "Ir", "Ir", "Ir", "Ir", "Ir", "Ir", "Ir", "Ir", "Ir", "La", "La", "Ir", "Ir", "Ir", "Ir", "Ir", "Ir", "Ir", "Ir"], "cartesian_positions_angstrom": [[-6.517, 3.519, -15.635], [-1.9, 5.004, -15.263], [-4.55, -0.781, -14.658], [-0.036, 0.34, -14.359], [-9.503, 0.149, -14.4], [-4.678, 2.234, -14.274], [-7.093, 1.231, -13.976], [-2.177, 2.543, -13.612], [-7.511, -1.054, -13.858], [-6.569, 3.752, -13.017], [-1.835, 4.797, -12.839], [-4.145, 3.613, -12.42], [-8.893, 0.975, -12.356], [-5.226, 1.014, -12.191], [-2.056, 1.004, -11.901], [-3.63, -0.773, -11.49], [-6.004, -1.411, -11.202], [-0.543, 5.914, -11.084], [-7.843, 2.959, -11.227], [-7.208, 0.59, -10.785], [-2.444, 3.182, -10.754], [-5.536, 2.917, -10.582], [-9.465, -1.172, -10.12], [-3.803, 1.338, -10.105], [-0.121, 6.453, -8.47], [-7.517, 0.111, -8.377], [-2.034, 3.358, -8.389], [-5.767, 3.344, -8.272], [-3.805, 0.07, -8.142], [-7.738, -2.232, -7.551], [-9.61, 1.018, -7.5], [-3.873, 4.464, -7.455], [-1.855, 1.135, -7.455], [-5.713, 1.18, -7.38], [-7.693, -2.221, -5.104], [-3.846, 4.442, -5.104], [-5.77, 1.11, -5.104], [0.0, 4.442, -5.104], [-1.923, 1.11, -5.104], [-5.77, -1.11, -4.318], [-1.923, 5.552, -4.318], [-3.846, 2.221, -4.318], [-7.693, 2.221, -4.318], [0.0, 2.221, -4.318], [-5.77, -1.11, -1.963], [-1.923, 5.552, -1.963], [-3.846, 2.221, -1.963], [-7.693, 2.221, -1.963], [0.0, 2.221, -1.963], [-3.846, 0.0, -1.178], [0.0, 6.662, -1.178], [-1.923, 3.331, -1.178], [-5.77, 3.331, -1.178], [-7.693, 0.0, -1.178], [-3.846, 0.0, 1.178], [0.0, 6.662, 1.178], [-1.923, 3.331, 1.178], [-5.77, 3.331, 1.178], [-7.693, 0.0, 1.178], [-1.923, 1.11, 1.963], [-7.693, -2.221, 1.963], [0.0, 4.442, 1.963], [-3.846, 4.442, 1.963], [-5.77, 1.11, 1.963], [-1.923, 1.11, 4.318], [-7.693, -2.221, 4.318], [0.0, 4.442, 4.318], [-3.846, 4.442, 4.318], [-5.77, 1.11, 4.318], [0.0, 2.221, 5.104], [-5.77, -1.11, 5.104], [-7.693, 2.221, 5.104], [-1.923, 5.552, 5.104], [-3.846, 2.221, 5.104], [-9.519, -0.887, 7.345], [-1.818, 5.665, 7.469], [-7.633, 2.292, 7.453], [-3.721, 2.326, 7.498], [-5.702, -0.971, 7.51], [-5.742, 3.402, 8.231], [-9.517, -3.297, 8.384], [-1.773, 3.482, 8.356], [-3.738, 0.068, 8.293], [-7.723, 0.138, 8.467], [-9.636, -1.135, 9.68], [-6.613, -1.599, 9.855], [-8.906, 1.63, 10.19], [-6.908, 2.808, 10.456], [-4.59, -0.624, 10.525], [-3.621, 2.332, 10.58], [-2.316, 5.444, 10.913], [-0.405, 0.22, 10.849], [-0.896, 3.641, 11.379], [-6.335, 0.772, 11.588], [-7.545, -1.236, 11.987], [-2.298, 0.333, 12.625], [-0.246, 1.784, 12.616], [-6.273, 2.695, 13.05], [-4.222, 1.517, 13.489], [-9.272, 1.976, 13.789], [-4.152, 4.695, 13.704], [-6.516, 0.143, 13.959], [-2.121, 2.407, 14.033], [-7.409, -2.12, 14.162], [-2.459, -0.015, 14.938], [-6.432, 2.171, 15.334], [-0.253, 1.632, 15.335], [-1.495, 4.07, 15.512], [-4.95, 0.07, 15.746], [-8.011, -0.038, 16.974], [-3.235, 2.042, 17.093], [-0.958, 6.336, 16.951], [-5.759, 4.448, 16.639], [-8.149, 3.486, 16.69], [-3.274, 5.233, 17.121], [-1.086, 4.028, 18.118], [-6.334, 2.297, 18.157], [-0.319, 1.474, 18.664], [-5.256, -0.159, 18.462], [-8.826, 2.352, 18.956], [-4.507, 4.002, 18.951], [-7.143, -2.223, 20.279], [-2.291, -0.659, 20.056], [-9.412, 0.195, 20.32], [-4.626, 1.732, 20.13], [-7.034, 1.037, 20.478], [-2.314, 2.82, 20.019], [-0.522, 1.308, 21.366], [-4.994, -0.36, 21.507], [-8.934, 2.406, 21.808], [-4.155, 3.906, 21.636]]}, "structure_relaxed_in_r2scan": {"lattice_angstrom": [[0.0, 6.662, 0.0], [-9.616, -3.331, 0.0], [3.347, 4.61, 37.903]], "species": ["Ir", "Ir", "La", "La", "Ir", "Ir", "Ir", "Ir", "Si", "Ir", "Si", "Si", "Si", "Si", "Si", "Ir", "Si", "Ir", "Si", "Ir", "Ir", "Ir", "La", "Si", "Si", "Si", "Si", "Si", "Si", "Si", "Si", "Si", "Si", "Si", "Si", "Si", "Si", "Si", "Si", "Si", "Si", "Si", "Si", "Si", "Si", "Si", "Si", "Si", "Si", "Si", "Si", "Si", "Si", "Si", "Si", "Si", "Si", "Si", "Si", "Si", "Si", "Si", "Si", "Si", "Si", "Si", "Si", "Si", "Si", "Si", "Si", "Si", "Si", "Si", "Si", "Si", "Si", "Si", "Si", "Si", "Si", "Si", "Si", "Si", "Ir", "Ir", "Ir", "Si", "Si", "La", "Ir", "Si", "Si", "Ir", "Si", "Si", "Ir", "Si", "Ir", "La", "La", "Si", "Si", "Ir", "Ir", "Ir", "Ir", "Ir", "Ir", "La", "La", "Ir", "Ir", "Ir", "Ir", "Ir", "Ir", "Ir", "Ir", "Ir", "Ir", "La", "La", "Ir", "Ir", "Ir", "Ir", "Ir", "Ir", "Ir", "Ir"], "cartesian_positions_angstrom": [[-6.482, 3.548, -15.676], [-1.883, 5.056, -15.269], [-4.527, -0.758, -14.668], [0.0, 0.378, -14.344], [-9.504, 0.184, -14.35], [-4.645, 2.25, -14.273], [-7.107, 1.278, -13.86], [-2.184, 2.53, -13.593], [-7.49, -0.996, -13.833], [-6.519, 3.808, -13.03], [-1.798, 4.787, -12.868], [-4.133, 3.601, -12.393], [-8.902, 0.968, -12.305], [-5.218, 1.051, -12.194], [-2.039, 0.979, -11.873], [-3.59, -0.794, -11.438], [-5.96, -1.368, -11.192], [-0.523, 5.909, -11.068], [-7.808, 2.926, -11.278], [-7.188, 0.604, -10.752], [-2.404, 3.169, -10.78], [-5.55, 2.977, -10.558], [-9.401, -1.205, -10.149], [-3.826, 1.351, -10.136], [-0.14, 6.436, -8.472], [-7.526, 0.121, -8.345], [-2.035, 3.346, -8.391], [-5.789, 3.354, -8.234], [-3.83, 0.062, -8.161], [-7.758, -2.234, -7.545], [-9.623, 1.013, -7.496], [-3.875, 4.462, -7.456], [-1.873, 1.123, -7.461], [-5.72, 1.187, -7.372], [-7.693, -2.221, -5.104], [-3.846, 4.442, -5.104], [-5.77, 1.11, -5.104], [0.0, 4.442, -5.104], [-1.923, 1.11, -5.104], [-5.77, -1.11, -4.318], [-1.923, 5.552, -4.318], [-3.846, 2.221, -4.318], [-7.693, 2.221, -4.318], [0.0, 2.221, -4.318], [-5.77, -1.11, -1.963], [-1.923, 5.552, -1.963], [-3.846, 2.221, -1.963], [-7.693, 2.221, -1.963], [0.0, 2.221, -1.963], [-3.846, 0.0, -1.178], [0.0, 6.662, -1.178], [-1.923, 3.331, -1.178], [-5.77, 3.331, -1.178], [-7.693, 0.0, -1.178], [-3.846, 0.0, 1.178], [0.0, 6.662, 1.178], [-1.923, 3.331, 1.178], [-5.77, 3.331, 1.178], [-7.693, 0.0, 1.178], [-1.923, 1.11, 1.963], [-7.693, -2.221, 1.963], [0.0, 4.442, 1.963], [-3.846, 4.442, 1.963], [-5.77, 1.11, 1.963], [-1.923, 1.11, 4.318], [-7.693, -2.221, 4.318], [0.0, 4.442, 4.318], [-3.846, 4.442, 4.318], [-5.77, 1.11, 4.318], [0.0, 2.221, 5.104], [-5.77, -1.11, 5.104], [-7.693, 2.221, 5.104], [-1.923, 5.552, 5.104], [-3.846, 2.221, 5.104], [-9.473, -0.699, 7.301], [-1.787, 5.661, 7.487], [-7.602, 2.299, 7.424], [-3.713, 2.33, 7.492], [-5.668, -0.972, 7.5], [-5.724, 3.418, 8.232], [-9.465, -3.399, 8.451], [-1.768, 3.447, 8.333], [-3.72, 0.073, 8.262], [-7.68, 0.193, 8.558], [-9.537, -1.172, 9.579], [-6.547, -1.607, 9.849], [-8.831, 1.608, 10.28], [-6.849, 2.83, 10.536], [-4.481, -0.652, 10.5], [-3.579, 2.33, 10.618], [-2.234, 5.416, 11.003], [-0.371, 0.226, 10.874], [-0.844, 3.572, 11.322], [-6.228, 0.769, 11.573], [-7.516, -1.188, 11.979], [-2.249, 0.327, 12.675], [-0.178, 1.786, 12.624], [-6.239, 2.714, 13.049], [-4.178, 1.522, 13.514], [-9.272, 1.919, 13.814], [-4.143, 4.724, 13.761], [-6.467, 0.162, 13.927], [-2.072, 2.473, 14.022], [-7.378, -2.085, 14.158], [-2.45, 0.046, 15.018], [-6.431, 2.176, 15.33], [-0.228, 1.62, 15.274], [-1.508, 4.118, 15.552], [-4.97, 0.089, 15.778], [-8.101, -0.044, 17.03], [-3.24, 2.125, 17.144], [-0.996, 6.404, 17.108], [-5.85, 4.468, 16.73], [-8.202, 3.427, 16.645], [-3.312, 5.321, 17.148], [-1.116, 4.073, 18.204], [-6.362, 2.343, 18.196], [-0.404, 1.503, 18.826], [-5.256, -0.1, 18.446], [-8.775, 2.405, 19.017], [-4.53, 4.058, 18.995], [-7.126, -2.136, 20.377], [-2.338, -0.616, 20.117], [-9.371, 0.228, 20.34], [-4.607, 1.745, 20.115], [-7.019, 1.122, 20.62], [-2.337, 2.899, 20.146], [-0.565, 1.386, 21.487], [-4.999, -0.269, 21.689], [-8.968, 2.448, 21.882], [-4.205, 3.956, 21.736]]}}, {"contact_face": "(10-10)", "contact_strains_percent": [1.1, -3.7], "area_angstrom2": 89.7, "formula": "Ir68La16Si104", "electron_barrier_eV": 0.48, "hole_barrier_eV": 0.64, "interface_energy_J_per_m2": -2.03, "depth_of_the_deepest_atom_whose_bonding_differs_from_the_bulks_angstrom": 4.2, "k_mesh": [4, 2, 1], "largest_force_eV_per_angstrom": 0.082, "relaxation_settled": true, "thickest_mixed_layer_angstrom": 3.5, "contact_atoms": 84, "contact_atoms_over_3.6_angstrom_from_the_semiconductors": 39, "structure_from_the_learned_potential": {"lattice_angstrom": [[0.0, 6.662, 0.0], [-13.463, -3.331, 0.0], [0.599, 2.674, 38.492]], "species": ["La", "La", "La", "Ir", "La", "Ir", "Ir", "Ir", "Ir", "Ir", "Si", "Si", "Ir", "Ir", "Si", "Ir", "Ir", "Ir", "Ir", "Si", "Si", "Si", "Si", "Ir", "Ir", "Ir", "Si", "La", "Ir", "Si", "La", "Si", "Si", "Si", "Si", "Si", "Si", "Si", "Si", "Si", "Si", "Si", "Si", "Si", "Si", "Si", "Si", "Si", "Si", "Si", "Si", "Si", "Si", "Si", "Si", "Si", "Si", "Si", "Si", "Si", "Si", "Si", "Si", "Si", "Si", "Si", "Si", "Si", "Si", "Si", "Si", "Si", "Si", "Si", "Si", "Si", "Si", "Si", "Si", "Si", "Si", "Si", "Si", "Si", "Si", "Si", "Si", "Si", "Si", "Si", "Si", "Si", "Si", "Si", "Si", "Si", "Si", "Si", "Si", "Si", "Si", "Si", "Si", "Si", "Si", "Si", "Si", "Si", "Si", "Si", "Si", "Si", "Si", "Ir", "Ir", "Si", "Si", "La", "La", "Ir", "Si", "Ir", "Ir", "Si", "Si", "Si", "Si", "Si", "Ir", "Ir", "Ir", "Ir", "Si", "Ir", "Si", "Si", "Si", "Ir", "Ir", "Si", "Ir", "Ir", "Ir", "Ir", "La", "La", "La", "La", "Ir", "Ir", "Ir", "Ir", "Ir", "Ir", "Ir", "Ir", "Ir", "Ir", "Ir", "Ir", "Ir", "Ir", "Ir", "Ir", "La", "La", "La", "La", "Ir", "Ir", "Ir", "Ir", "Ir", "Ir", "Ir", "Ir", "Ir", "Ir", "Ir", "Ir", "Ir", "Ir", "Ir", "Ir", "Ir", "Ir", "Ir", "Ir"], "cartesian_positions_angstrom": [[-10.876, 2.06, -14.046], [-7.502, 4.611, -14.164], [-4.313, 0.422, -13.772], [-10.89, -1.291, -14.075], [-0.985, 2.906, -14.059], [-4.288, 3.807, -13.819], [-1.032, 6.042, -13.917], [-7.392, 1.537, -13.866], [-12.637, -2.629, -12.79], [-9.124, -0.046, -12.384], [-6.0, 2.684, -12.263], [-11.547, -0.198, -12.109], [-2.58, 4.925, -12.054], [-9.865, 4.018, -11.881], [-8.466, 2.125, -11.853], [-1.621, 0.849, -11.747], [-5.212, 4.945, -11.378], [-3.84, 2.51, -11.363], [-13.286, 1.447, -11.705], [-7.358, -0.797, -11.062], [-3.686, 0.081, -10.757], [-1.589, 3.184, -10.704], [-11.772, 3.134, -10.803], [-7.389, 3.503, -10.302], [-12.902, -1.26, -10.494], [-5.613, 1.106, -9.503], [-5.078, 3.454, -9.451], [-9.931, -1.192, -9.392], [-9.868, 1.992, -9.846], [-12.056, 0.915, -9.637], [-1.053, 6.131, -9.288], [-3.818, 0.168, -8.347], [-1.967, 3.534, -8.267], [-7.172, -0.44, -8.607], [-7.453, 4.082, -7.493], [-13.108, -1.411, -8.162], [-3.901, 4.628, -7.56], [-9.626, 3.094, -7.838], [-6.495, 1.774, -7.39], [-8.871, 0.965, -7.433], [-13.216, 0.82, -7.43], [-2.048, 1.438, -7.364], [-11.789, -3.028, -7.203], [-7.693, 4.442, -5.104], [-3.846, 4.442, -5.104], [-5.77, 1.11, -5.104], [0.0, 4.442, -5.104], [-1.923, 1.11, -5.104], [-9.616, 1.11, -5.104], [-11.539, -2.221, -5.104], [-5.77, -1.11, -4.318], [-1.923, 5.552, -4.318], [-3.846, 2.221, -4.318], [-11.539, 2.221, -4.318], [0.0, 2.221, -4.318], [-7.693, 2.221, -4.318], [-9.616, -1.11, -4.318], [-5.77, -1.11, -1.963], [-1.923, 5.552, -1.963], [-3.846, 2.221, -1.963], [-11.539, 2.221, -1.963], [0.0, 2.221, -1.963], [-7.693, 2.221, -1.963], [-9.616, -1.11, -1.963], [-3.846, 0.0, -1.178], [0.0, 6.662, -1.178], [-1.923, 3.331, -1.178], [-9.616, 3.331, -1.178], [-11.539, 0.0, -1.178], [-5.77, 3.331, -1.178], [-7.693, 0.0, -1.178], [-3.846, 0.0, 1.178], [0.0, 6.662, 1.178], [-1.923, 3.331, 1.178], [-9.616, 3.331, 1.178], [-11.539, 0.0, 1.178], [-5.77, 3.331, 1.178], [-7.693, 0.0, 1.178], [-1.923, 1.11, 1.963], [-11.539, -2.221, 1.963], [0.0, 4.442, 1.963], [-7.693, 4.442, 1.963], [-9.616, 1.11, 1.963], [-3.846, 4.442, 1.963], [-5.77, 1.11, 1.963], [-1.923, 1.11, 4.318], [-11.539, -2.221, 4.318], [0.0, 4.442, 4.318], [-7.693, 4.442, 4.318], [-9.616, 1.11, 4.318], [-3.846, 4.442, 4.318], [-5.77, 1.11, 4.318], [0.0, 2.221, 5.104], [-9.616, -1.11, 5.104], [-11.539, 2.221, 5.104], [-5.77, -1.11, 5.104], [-7.693, 2.221, 5.104], [-1.923, 5.552, 5.104], [-3.846, 2.221, 5.104], [-7.649, 2.106, 7.404], [-9.724, -1.33, 7.41], [-3.758, 2.178, 7.457], [-1.987, 5.558, 7.426], [-5.795, -1.155, 7.5], [-0.053, 2.316, 7.505], [-7.904, -0.134, 8.069], [-11.398, 2.249, 7.563], [-5.724, 3.211, 8.116], [-11.425, 0.02, 8.282], [-0.035, 0.007, 8.187], [-3.844, 0.006, 8.396], [-2.046, 3.461, 8.49], [-9.367, 3.254, 8.482], [-9.74, -0.618, 9.953], [-12.232, 2.609, 10.084], [-6.261, 3.625, 10.337], [-9.917, 1.636, 10.4], [-13.345, -0.939, 10.48], [-6.536, 0.346, 10.566], [-3.358, 0.12, 10.75], [-1.134, 6.038, 10.569], [-2.403, 3.997, 10.922], [-8.449, 3.526, 11.063], [-10.798, -2.442, 11.076], [-3.984, 2.307, 11.18], [-4.575, 4.847, 11.35], [-10.752, -0.227, 12.246], [-13.065, 2.525, 12.42], [-10.63, 2.355, 12.523], [-8.605, 0.364, 12.649], [-5.954, 2.561, 12.596], [-12.228, -1.993, 13.013], [-7.522, -1.708, 12.886], [-1.488, 0.688, 12.865], [-4.458, 0.713, 13.016], [-1.232, 3.245, 13.009], [-2.707, 5.306, 13.051], [-5.2, 5.15, 13.577], [-12.447, 0.607, 13.614], [-8.428, 2.586, 13.462], [-7.112, 3.816, 14.983], [-0.518, 2.232, 15.058], [-3.434, -0.097, 15.043], [-10.143, 1.49, 15.016], [-10.14, -1.82, 15.009], [-3.626, 2.966, 15.044], [-6.916, 0.6, 15.295], [-0.379, 5.792, 15.418], [-12.002, 0.123, 16.25], [-8.765, 2.822, 16.8], [-2.077, 1.194, 16.9], [-5.164, 5.076, 16.374], [-12.815, -2.054, 17.431], [-9.489, 0.397, 17.41], [-2.769, 5.43, 17.538], [-6.15, 2.898, 17.465], [-11.345, 2.347, 17.344], [-7.59, -1.566, 17.389], [-0.902, 3.436, 17.477], [-4.62, 0.687, 17.454], [-0.278, 5.676, 18.539], [-10.174, -2.062, 17.985], [-3.483, 2.988, 18.067], [-7.019, 0.676, 18.497], [-1.943, 1.09, 19.934], [-11.927, 0.148, 19.651], [-5.234, 5.118, 19.715], [-8.716, 2.771, 19.911], [-11.806, 3.615, 19.745], [-8.834, -0.792, 19.788], [-2.131, 4.28, 19.882], [-5.063, 1.964, 19.82], [-0.168, 5.552, 21.09], [-10.5, -1.731, 21.541], [-3.621, 3.131, 21.7], [-6.944, 0.551, 21.027], [-0.907, 3.386, 22.201], [-11.179, 2.444, 22.134], [-4.62, 0.709, 22.216], [-7.744, -1.648, 22.147], [-13.042, -2.254, 22.225], [-9.333, 0.545, 22.05], [-2.562, 5.479, 22.315], [-6.25, 2.813, 22.097], [-2.182, 1.258, 22.903], [-11.886, 0.002, 22.927], [-5.069, 4.972, 22.828], [-8.565, 2.786, 23.212]]}, "structure_relaxed_in_r2scan": {"lattice_angstrom": [[0.0, 6.662, 0.0], [-13.463, -3.331, 0.0], [0.612, 2.605, 38.576]], "species": ["La", "La", "La", "Ir", "La", "Ir", "Ir", "Ir", "Ir", "Ir", "Si", "Si", "Ir", "Ir", "Si", "Ir", "Ir", "Ir", "Ir", "Si", "Si", "Si", "Si", "Ir", "Ir", "Ir", "Si", "La", "Ir", "Si", "La", "Si", "Si", "Si", "Si", "Si", "Si", "Si", "Si", "Si", "Si", "Si", "Si", "Si", "Si", "Si", "Si", "Si", "Si", "Si", "Si", "Si", "Si", "Si", "Si", "Si", "Si", "Si", "Si", "Si", "Si", "Si", "Si", "Si", "Si", "Si", "Si", "Si", "Si", "Si", "Si", "Si", "Si", "Si", "Si", "Si", "Si", "Si", "Si", "Si", "Si", "Si", "Si", "Si", "Si", "Si", "Si", "Si", "Si", "Si", "Si", "Si", "Si", "Si", "Si", "Si", "Si", "Si", "Si", "Si", "Si", "Si", "Si", "Si", "Si", "Si", "Si", "Si", "Si", "Si", "Si", "Si", "Si", "Ir", "Ir", "Si", "Si", "La", "La", "Ir", "Si", "Ir", "Ir", "Si", "Si", "Si", "Si", "Si", "Ir", "Ir", "Ir", "Ir", "Si", "Ir", "Si", "Si", "Si", "Ir", "Ir", "Si", "Ir", "Ir", "Ir", "Ir", "La", "La", "La", "La", "Ir", "Ir", "Ir", "Ir", "Ir", "Ir", "Ir", "Ir", "Ir", "Ir", "Ir", "Ir", "Ir", "Ir", "Ir", "Ir", "La", "La", "La", "La", "Ir", "Ir", "Ir", "Ir", "Ir", "Ir", "Ir", "Ir", "Ir", "Ir", "Ir", "Ir", "Ir", "Ir", "Ir", "Ir", "Ir", "Ir", "Ir", "Ir"], "cartesian_positions_angstrom": [[-10.756, 2.155, -13.975], [-7.581, 4.842, -14.154], [-4.294, 0.457, -13.778], [-10.721, -1.092, -14.11], [-0.936, 3.004, -14.116], [-4.27, 3.86, -13.904], [-1.028, 6.184, -13.992], [-7.466, 1.581, -13.926], [-12.587, -2.469, -12.807], [-9.203, 0.029, -12.084], [-5.975, 2.778, -12.389], [-11.593, -0.175, -12.111], [-2.597, 4.968, -12.102], [-9.776, 4.081, -11.865], [-8.36, 2.171, -11.824], [-1.612, 0.863, -11.739], [-5.243, 4.933, -11.413], [-3.852, 2.472, -11.36], [-13.326, 1.589, -11.719], [-7.312, -0.73, -10.946], [-3.682, 0.061, -10.742], [-1.635, 3.23, -10.73], [-11.75, 3.243, -10.85], [-7.411, 3.563, -10.203], [-12.942, -1.191, -10.464], [-5.612, 1.135, -9.492], [-5.087, 3.48, -9.494], [-9.982, -1.125, -9.32], [-9.894, 2.068, -9.911], [-12.06, 0.976, -9.713], [-1.054, 6.132, -9.292], [-3.818, 0.162, -8.36], [-1.958, 3.554, -8.246], [-7.166, -0.385, -8.518], [-7.399, 4.095, -7.489], [-13.12, -1.425, -8.135], [-3.935, 4.634, -7.549], [-9.589, 3.09, -7.875], [-6.444, 1.81, -7.354], [-8.784, 1.011, -7.363], [-13.143, 0.824, -7.44], [-2.058, 1.448, -7.371], [-11.769, -3.078, -7.2], [-7.693, 4.442, -5.104], [-3.846, 4.442, -5.104], [-5.77, 1.11, -5.104], [0.0, 4.442, -5.104], [-1.923, 1.11, -5.104], [-9.616, 1.11, -5.104], [-11.539, -2.221, -5.104], [-5.77, -1.11, -4.318], [-1.923, 5.552, -4.318], [-3.846, 2.221, -4.318], [-11.539, 2.221, -4.318], [0.0, 2.221, -4.318], [-7.693, 2.221, -4.318], [-9.616, -1.11, -4.318], [-5.77, -1.11, -1.963], [-1.923, 5.552, -1.963], [-3.846, 2.221, -1.963], [-11.539, 2.221, -1.963], [0.0, 2.221, -1.963], [-7.693, 2.221, -1.963], [-9.616, -1.11, -1.963], [-3.846, 0.0, -1.178], [0.0, 6.662, -1.178], [-1.923, 3.331, -1.178], [-9.616, 3.331, -1.178], [-11.539, 0.0, -1.178], [-5.77, 3.331, -1.178], [-7.693, 0.0, -1.178], [-3.846, 0.0, 1.178], [0.0, 6.662, 1.178], [-1.923, 3.331, 1.178], [-9.616, 3.331, 1.178], [-11.539, 0.0, 1.178], [-5.77, 3.331, 1.178], [-7.693, 0.0, 1.178], [-1.923, 1.11, 1.963], [-11.539, -2.221, 1.963], [0.0, 4.442, 1.963], [-7.693, 4.442, 1.963], [-9.616, 1.11, 1.963], [-3.846, 4.442, 1.963], [-5.77, 1.11, 1.963], [-1.923, 1.11, 4.318], [-11.539, -2.221, 4.318], [0.0, 4.442, 4.318], [-7.693, 4.442, 4.318], [-9.616, 1.11, 4.318], [-3.846, 4.442, 4.318], [-5.77, 1.11, 4.318], [0.0, 2.221, 5.104], [-9.616, -1.11, 5.104], [-11.539, 2.221, 5.104], [-5.77, -1.11, 5.104], [-7.693, 2.221, 5.104], [-1.923, 5.552, 5.104], [-3.846, 2.221, 5.104], [-7.666, 2.071, 7.41], [-9.741, -1.374, 7.407], [-3.779, 2.185, 7.456], [-1.99, 5.546, 7.42], [-5.794, -1.146, 7.505], [-0.085, 2.304, 7.498], [-7.91, -0.173, 8.103], [-11.431, 2.223, 7.547], [-5.751, 3.214, 8.127], [-11.45, -0.018, 8.246], [-0.049, -0.003, 8.182], [-3.821, 0.018, 8.395], [-2.07, 3.462, 8.487], [-9.377, 3.21, 8.49], [-9.79, -0.613, 9.929], [-12.213, 2.606, 10.046], [-6.226, 3.699, 10.36], [-9.852, 1.644, 10.394], [-13.408, -0.97, 10.464], [-6.53, 0.447, 10.603], [-3.322, 0.192, 10.727], [-1.103, 6.089, 10.584], [-2.381, 4.053, 10.898], [-8.415, 3.574, 11.076], [-10.804, -2.438, 11.063], [-3.915, 2.348, 11.209], [-4.538, 4.936, 11.351], [-10.75, -0.199, 12.218], [-13.018, 2.534, 12.434], [-10.59, 2.35, 12.497], [-8.601, 0.363, 12.66], [-5.866, 2.576, 12.59], [-12.222, -1.958, 12.97], [-7.49, -1.689, 12.916], [-1.48, 0.69, 12.884], [-4.366, 0.717, 13.024], [-1.187, 3.215, 13.044], [-2.632, 5.292, 13.07], [-5.182, 5.175, 13.584], [-12.39, 0.624, 13.662], [-8.367, 2.594, 13.438], [-7.067, 3.819, 15.01], [-0.429, 2.254, 15.113], [-3.384, -0.126, 15.08], [-10.16, 1.571, 15.071], [-10.131, -1.782, 14.981], [-3.578, 2.997, 15.076], [-6.876, 0.624, 15.295], [-0.317, 5.821, 15.438], [-11.93, 0.158, 16.298], [-8.752, 2.878, 16.812], [-2.031, 1.211, 16.909], [-5.133, 5.072, 16.375], [-12.784, -2.015, 17.492], [-9.452, 0.438, 17.442], [-2.745, 5.458, 17.568], [-6.119, 2.928, 17.49], [-11.314, 2.393, 17.438], [-7.599, -1.535, 17.369], [-0.9, 3.457, 17.493], [-4.565, 0.73, 17.447], [-0.277, 5.724, 18.576], [-10.174, -2.002, 17.957], [-3.477, 3.006, 18.048], [-6.982, 0.689, 18.531], [-1.948, 1.161, 19.934], [-11.922, 0.162, 19.771], [-5.208, 5.164, 19.782], [-8.719, 2.779, 19.83], [-11.805, 3.673, 19.808], [-8.83, -0.723, 19.798], [-2.118, 4.33, 19.889], [-5.09, 2.002, 19.867], [-0.174, 5.615, 21.085], [-10.286, -1.93, 21.665], [-3.586, 3.144, 21.798], [-6.968, 0.637, 21.04], [-0.906, 3.436, 22.264], [-11.278, 2.357, 22.214], [-4.606, 0.756, 22.289], [-7.594, -1.506, 22.227], [-12.937, -2.166, 22.213], [-9.402, 0.472, 22.112], [-2.582, 5.537, 22.266], [-6.255, 2.838, 22.2], [-2.133, 1.268, 22.907], [-11.865, 0.004, 23.143], [-5.044, 4.99, 22.892], [-8.739, 2.936, 22.836]]}}, {"contact_face": "(10-11)", "contact_strains_percent": [5.3, -4.2], "area_angstrom2": 102.5, "formula": "Ir61La14Si125", "electron_barrier_eV": 0.62, "hole_barrier_eV": 0.5, "interface_energy_J_per_m2": -1.81, "rough_electron_barriers_at_the_semiconductors_upper_and_lower_faces_from_the_field_in_its_middle_eV": [0.31, 0.92], "k_mesh": [4, 4, 1], "largest_force_eV_per_angstrom": 0.142, "relaxation_settled": true, "thickest_mixed_layer_angstrom": 3.6, "contact_atoms": 75, "contact_atoms_over_3.6_angstrom_from_the_semiconductors": 26, "structure_from_the_learned_potential": {"lattice_angstrom": [[-1.923, 9.993, 0.0], [-9.616, -3.331, 0.0], [1.091, 1.718, 36.34]], "species": ["Ir", "Ir", "Ir", "Ir", "Ir", "Ir", "Si", "Si", "La", "La", "La", "Ir", "Ir", "Ir", "Ir", "Si", "Si", "Si", "Si", "Ir", "Si", "Ir", "Si", "Si", "Si", "Si", "Ir", "Ir", "Ir", "Ir", "Ir", "Si", "Ir", "Si", "Si", "Si", "Si", "Ir", "Si", "Si", "Si", "Si", "Si", "Si", "Si", "Si", "Si", "Si", "Si", "Si", "Si", "Si", "Si", "Si", "Si", "Si", "Si", "Si", "Si", "Si", "Si", "Si", "Si", "Si", "Si", "Si", "Si", "Si", "Si", "Si", "Si", "Si", "Si", "Si", "Si", "Si", "Si", "Si", "Si", "Si", "Si", "Si", "Si", "Si", "Si", "Si", "Si", "Si", "Si", "Si", "Si", "Si", "Si", "Si", "Si", "Si", "Si", "Si", "Si", "Si", "Si", "Si", "Si", "Si", "Si", "Si", "Si", "Si", "Si", "Si", "Si", "Si", "Si", "Si", "Si", "Si", "Si", "Si", "Si", "Si", "Si", "Si", "Si", "Si", "Si", "Si", "Si", "Si", "Si", "Si", "Si", "Si", "Si", "Si", "Si", "Si", "Si", "La", "Si", "La", "Si", "Ir", "Ir", "Ir", "Si", "Si", "Ir", "Si", "Si", "Si", "Si", "Ir", "Ir", "Ir", "Ir", "Ir", "La", "Si", "La", "La", "Si", "Ir", "Ir", "Ir", "Ir", "Ir", "Ir", "Ir", "Ir", "Ir", "Ir", "Ir", "Ir", "La", "La", "La", "Ir", "Ir", "Ir", "Ir", "Ir", "Ir", "Ir", "Ir", "Ir", "Ir", "Ir", "Ir", "Ir", "Ir", "Ir", "La", "La", "La", "Ir", "Ir", "Ir", "Ir", "Ir", "Ir"], "cartesian_positions_angstrom": [[-2.502, 8.682, -15.345], [-7.645, -0.17, -15.32], [-4.837, 4.207, -15.053], [-2.482, 2.705, -15.011], [-5.333, -1.812, -14.552], [-9.892, 4.19, -14.192], [-8.644, 1.898, -14.154], [-5.788, 6.244, -14.094], [-2.516, 5.71, -13.856], [-7.886, -2.768, -13.79], [-5.193, 1.148, -13.865], [-7.259, 3.723, -13.994], [-4.661, 8.304, -13.708], [-1.389, 0.668, -13.421], [-9.481, -0.072, -13.199], [-2.263, 8.492, -12.819], [-2.209, 2.808, -12.756], [-5.256, 4.062, -12.718], [-5.304, -1.673, -12.142], [-5.618, 6.394, -11.772], [-8.145, 3.516, -11.848], [-9.858, 5.042, -11.41], [-8.816, 1.276, -11.405], [-4.602, 8.509, -11.289], [-9.642, -1.057, -10.97], [-2.414, 0.935, -11.202], [-3.927, 2.711, -11.186], [-2.859, 7.003, -10.783], [-0.376, -0.003, -10.707], [-7.308, -0.421, -10.768], [-1.496, 4.151, -10.764], [-7.679, 5.809, -10.666], [-4.444, -0.031, -10.673], [-3.942, 4.982, -10.574], [-7.704, -2.763, -10.353], [-6.092, 1.662, -10.45], [-10.263, 3.03, -10.227], [-6.21, 3.991, -10.459], [-1.866, 3.443, -8.443], [-3.746, 6.684, -8.425], [-0.081, -0.014, -8.337], [-7.619, -0.065, -8.384], [-7.721, 6.65, -8.308], [-3.862, 0.001, -8.339], [-9.583, 3.283, -8.041], [-5.763, 3.34, -8.187], [-7.674, 4.463, -7.443], [-5.73, 7.76, -7.56], [-1.95, 1.18, -7.521], [-7.733, -2.245, -7.474], [-3.791, 4.47, -7.477], [-1.915, 7.784, -7.429], [-5.757, 1.072, -7.448], [-9.548, 1.03, -7.441], [-7.693, -2.221, -5.104], [-9.616, 1.11, -5.104], [-5.77, 7.773, -5.104], [-5.77, 1.11, -5.104], [-7.693, 4.442, -5.104], [-1.923, 7.773, -5.104], [-1.923, 1.11, -5.104], [-3.846, 4.442, -5.104], [-5.77, -1.11, -4.318], [-7.693, 2.221, -4.318], [-3.846, 8.883, -4.318], [-3.846, 2.221, -4.318], [-5.77, 5.552, -4.318], [-9.616, 5.552, -4.318], [-9.616, -1.11, -4.318], [-1.923, 5.552, -4.318], [-5.77, -1.11, -1.963], [-7.693, 2.221, -1.963], [-3.846, 8.883, -1.963], [-3.846, 2.221, -1.963], [-5.77, 5.552, -1.963], [-9.616, 5.552, -1.963], [-9.616, -1.11, -1.963], [-1.923, 5.552, -1.963], [-3.846, 0.0, -1.178], [-5.77, 3.331, -1.178], [-1.923, 9.993, -1.178], [-1.923, 3.331, -1.178], [-3.846, 6.662, -1.178], [-7.693, 6.662, -1.178], [-7.693, 0.0, -1.178], [-9.616, 3.331, -1.178], [-3.846, 0.0, 1.178], [-5.77, 3.331, 1.178], [-1.923, 9.993, 1.178], [-1.923, 3.331, 1.178], [-3.846, 6.662, 1.178], [-7.693, 6.662, 1.178], [-7.693, 0.0, 1.178], [-9.616, 3.331, 1.178], [-1.923, 1.11, 1.963], [-3.846, 4.442, 1.963], [-7.693, -2.221, 1.963], [-9.616, 1.11, 1.963], [-1.923, 7.773, 1.963], [-5.77, 7.773, 1.963], [-5.77, 1.11, 1.963], [-7.693, 4.442, 1.963], [-1.923, 1.11, 4.318], [-3.846, 4.442, 4.318], [-7.693, -2.221, 4.318], [-9.616, 1.11, 4.318], [-1.923, 7.773, 4.318], [-5.77, 7.773, 4.318], [-5.77, 1.11, 4.318], [-7.693, 4.442, 4.318], [-9.616, -1.11, 5.104], [-1.923, 5.552, 5.104], [-5.77, -1.11, 5.104], [-7.693, 2.221, 5.104], [-9.616, 5.552, 5.104], [-3.846, 8.883, 5.104], [-3.846, 2.221, 5.104], [-5.77, 5.552, 5.104], [-5.635, 5.54, 7.419], [-3.9, 9.01, 7.415], [-5.786, -1.102, 7.428], [-9.616, -1.066, 7.421], [-9.542, 5.514, 7.482], [-7.74, 2.192, 7.503], [-3.828, 2.156, 7.484], [-1.883, 5.534, 7.576], [-9.611, -3.286, 8.126], [-3.812, 6.832, 8.159], [-5.763, 3.309, 8.161], [-7.454, 6.7, 8.187], [-7.701, -0.056, 8.379], [-3.946, -0.056, 8.43], [-1.901, 3.175, 8.454], [-9.621, 3.335, 8.516], [-4.242, 7.896, 10.394], [-0.339, 0.533, 10.414], [-6.252, 2.947, 10.396], [-9.25, 6.295, 10.385], [-6.573, 0.541, 10.405], [-3.31, 5.0, 10.572], [-6.337, 6.872, 10.58], [-8.562, -0.748, 10.834], [-4.363, -0.541, 10.78], [-1.807, 2.307, 10.71], [-4.066, 1.844, 10.976], [-10.231, 3.584, 11.008], [-2.379, 8.337, 11.77], [-2.274, 0.065, 11.864], [-7.056, 4.757, 11.894], [-10.129, 0.422, 12.072], [-6.8, -1.057, 12.277], [-5.037, 3.557, 12.375], [-7.408, 7.065, 12.689], [-9.216, 4.584, 12.925], [-1.304, 5.811, 12.91], [-3.88, 1.252, 13.266], [-7.337, 1.817, 13.392], [-2.679, 3.697, 13.535], [-9.172, -2.485, 13.63], [-4.272, 6.477, 13.632], [-4.511, -0.964, 13.675], [-2.136, -0.585, 14.159], [-6.695, 4.874, 14.242], [-10.008, 0.464, 14.478], [-6.741, -1.0, 14.696], [-1.823, 7.888, 14.84], [-4.543, 3.346, 14.982], [-9.397, 2.921, 15.166], [-2.168, 1.934, 15.205], [-6.578, 7.304, 15.29], [-7.907, 0.837, 16.261], [-5.346, 5.319, 16.549], [-0.882, -0.091, 16.379], [-4.456, 0.301, 16.524], [-2.148, 4.937, 16.65], [-8.873, 5.82, 16.32], [-7.016, 3.265, 16.275], [-4.159, 7.683, 16.449], [-9.535, -1.065, 16.54], [-7.058, -1.384, 17.437], [-4.578, 3.019, 17.563], [-1.64, 7.889, 17.493], [-6.541, 7.545, 17.87], [-2.088, 2.011, 17.953], [-9.052, 2.972, 17.932], [-6.572, 1.675, 18.374], [-4.349, 6.278, 18.727], [-8.933, -2.935, 18.394], [-5.582, -0.511, 19.468], [-3.158, 3.992, 19.464], [-9.795, 4.947, 19.705], [-3.868, 9.147, 19.363], [-8.965, -0.05, 19.406], [-6.656, 4.505, 19.352], [-4.126, 1.562, 19.726], [-1.813, 6.245, 19.448], [-8.585, 7.19, 19.786], [-6.039, 7.341, 20.464], [-1.72, 1.915, 20.72], [-9.002, 2.634, 20.609]]}, "structure_relaxed_in_r2scan": {"lattice_angstrom": [[-1.923, 9.993, 0.0], [-9.616, -3.331, 0.0], [0.951, 1.873, 36.343]], "species": ["Ir", "Ir", "Ir", "Ir", "Ir", "Ir", "Si", "Si", "La", "La", "La", "Ir", "Ir", "Ir", "Ir", "Si", "Si", "Si", "Si", "Ir", "Si", "Ir", "Si", "Si", "Si", "Si", "Ir", "Ir", "Ir", "Ir", "Ir", "Si", "Ir", "Si", "Si", "Si", "Si", "Ir", "Si", "Si", "Si", "Si", "Si", "Si", "Si", "Si", "Si", "Si", "Si", "Si", "Si", "Si", "Si", "Si", "Si", "Si", "Si", "Si", "Si", "Si", "Si", "Si", "Si", "Si", "Si", "Si", "Si", "Si", "Si", "Si", "Si", "Si", "Si", "Si", "Si", "Si", "Si", "Si", "Si", "Si", "Si", "Si", "Si", "Si", "Si", "Si", "Si", "Si", "Si", "Si", "Si", "Si", "Si", "Si", "Si", "Si", "Si", "Si", "Si", "Si", "Si", "Si", "Si", "Si", "Si", "Si", "Si", "Si", "Si", "Si", "Si", "Si", "Si", "Si", "Si", "Si", "Si", "Si", "Si", "Si", "Si", "Si", "Si", "Si", "Si", "Si", "Si", "Si", "Si", "Si", "Si", "Si", "Si", "Si", "Si", "Si", "Si", "La", "Si", "La", "Si", "Ir", "Ir", "Ir", "Si", "Si", "Ir", "Si", "Si", "Si", "Si", "Ir", "Ir", "Ir", "Ir", "Ir", "La", "Si", "La", "La", "Si", "Ir", "Ir", "Ir", "Ir", "Ir", "Ir", "Ir", "Ir", "Ir", "Ir", "Ir", "Ir", "La", "La", "La", "Ir", "Ir", "Ir", "Ir", "Ir", "Ir", "Ir", "Ir", "Ir", "Ir", "Ir", "Ir", "Ir", "Ir", "Ir", "La", "La", "La", "Ir", "Ir", "Ir", "Ir", "Ir", "Ir"], "cartesian_positions_angstrom": [[-2.349, 8.596, -15.393], [-7.505, -0.334, -15.352], [-4.725, 4.043, -15.061], [-2.383, 2.584, -14.977], [-5.22, -1.878, -14.412], [-9.84, 4.18, -14.124], [-8.316, 1.605, -14.153], [-5.684, 6.115, -14.154], [-2.362, 5.588, -13.836], [-7.815, -2.906, -13.82], [-5.058, 1.006, -13.814], [-7.227, 3.582, -13.951], [-4.475, 8.127, -13.755], [-1.351, 0.546, -13.405], [-9.374, -0.196, -13.146], [-2.214, 8.414, -12.803], [-2.091, 2.686, -12.712], [-5.152, 3.956, -12.746], [-5.363, -1.749, -12.003], [-5.706, 6.269, -11.84], [-8.171, 3.416, -11.813], [-9.866, 4.964, -11.375], [-8.797, 1.204, -11.354], [-4.678, 8.383, -11.342], [-9.592, -1.112, -10.889], [-2.379, 0.814, -11.161], [-3.836, 2.666, -11.18], [-2.864, 6.956, -10.787], [-0.316, -0.048, -10.687], [-7.272, -0.475, -10.749], [-1.464, 4.088, -10.743], [-7.684, 5.658, -10.588], [-4.431, -0.058, -10.646], [-3.953, 4.955, -10.654], [-7.668, -2.809, -10.35], [-6.067, 1.587, -10.356], [-10.281, 2.951, -10.217], [-6.174, 3.877, -10.519], [-1.866, 3.449, -8.409], [-3.748, 6.704, -8.447], [-0.104, 0.007, -8.31], [-7.605, -0.06, -8.356], [-7.748, 6.661, -8.308], [-3.865, 0.047, -8.315], [-9.599, 3.292, -8.032], [-5.766, 3.389, -8.2], [-7.691, 4.466, -7.434], [-5.737, 7.771, -7.595], [-1.952, 1.202, -7.501], [-7.747, -2.234, -7.453], [-3.791, 4.49, -7.482], [-1.929, 7.8, -7.429], [-5.759, 1.117, -7.434], [-9.544, 1.033, -7.438], [-7.693, -2.221, -5.104], [-9.616, 1.11, -5.104], [-5.77, 7.773, -5.104], [-5.77, 1.11, -5.104], [-7.693, 4.442, -5.104], [-1.923, 7.773, -5.104], [-1.923, 1.11, -5.104], [-3.846, 4.442, -5.104], [-5.77, -1.11, -4.318], [-7.693, 2.221, -4.318], [-3.846, 8.883, -4.318], [-3.846, 2.221, -4.318], [-5.77, 5.552, -4.318], [-9.616, 5.552, -4.318], [-9.616, -1.11, -4.318], [-1.923, 5.552, -4.318], [-5.77, -1.11, -1.963], [-7.693, 2.221, -1.963], [-3.846, 8.883, -1.963], [-3.846, 2.221, -1.963], [-5.77, 5.552, -1.963], [-9.616, 5.552, -1.963], [-9.616, -1.11, -1.963], [-1.923, 5.552, -1.963], [-3.846, 0.0, -1.178], [-5.77, 3.331, -1.178], [-1.923, 9.993, -1.178], [-1.923, 3.331, -1.178], [-3.846, 6.662, -1.178], [-7.693, 6.662, -1.178], [-7.693, 0.0, -1.178], [-9.616, 3.331, -1.178], [-3.846, 0.0, 1.178], [-5.77, 3.331, 1.178], [-1.923, 9.993, 1.178], [-1.923, 3.331, 1.178], [-3.846, 6.662, 1.178], [-7.693, 6.662, 1.178], [-7.693, 0.0, 1.178], [-9.616, 3.331, 1.178], [-1.923, 1.11, 1.963], [-3.846, 4.442, 1.963], [-7.693, -2.221, 1.963], [-9.616, 1.11, 1.963], [-1.923, 7.773, 1.963], [-5.77, 7.773, 1.963], [-5.77, 1.11, 1.963], [-7.693, 4.442, 1.963], [-1.923, 1.11, 4.318], [-3.846, 4.442, 4.318], [-7.693, -2.221, 4.318], [-9.616, 1.11, 4.318], [-1.923, 7.773, 4.318], [-5.77, 7.773, 4.318], [-5.77, 1.11, 4.318], [-7.693, 4.442, 4.318], [-9.616, -1.11, 5.104], [-1.923, 5.552, 5.104], [-5.77, -1.11, 5.104], [-7.693, 2.221, 5.104], [-9.616, 5.552, 5.104], [-3.846, 8.883, 5.104], [-3.846, 2.221, 5.104], [-5.77, 5.552, 5.104], [-5.652, 5.554, 7.422], [-3.901, 9.018, 7.425], [-5.752, -1.109, 7.4], [-9.593, -1.056, 7.45], [-9.567, 5.509, 7.483], [-7.734, 2.248, 7.458], [-3.827, 2.132, 7.498], [-1.901, 5.489, 7.605], [-9.616, -3.276, 8.16], [-3.811, 6.842, 8.177], [-5.761, 3.308, 8.176], [-7.496, 6.685, 8.177], [-7.636, 0.014, 8.23], [-3.95, -0.083, 8.463], [-1.903, 3.085, 8.531], [-9.626, 3.32, 8.516], [-4.28, 7.822, 10.428], [-0.434, 0.574, 10.437], [-6.357, 2.841, 10.387], [-9.3, 6.344, 10.42], [-6.716, 0.382, 10.373], [-3.41, 4.956, 10.51], [-6.388, 6.797, 10.541], [-8.66, -0.819, 11.071], [-4.463, -0.644, 10.832], [-1.933, 2.324, 10.832], [-4.207, 1.757, 10.866], [-10.207, 3.583, 10.992], [-2.364, 8.314, 11.747], [-2.284, -0.08, 11.828], [-7.023, 4.746, 11.805], [-10.212, 0.548, 12.066], [-6.796, -1.097, 12.367], [-5.074, 3.497, 12.366], [-7.37, 7.049, 12.688], [-9.157, 4.645, 12.911], [-1.261, 5.93, 12.951], [-3.739, 1.249, 13.126], [-7.356, 1.811, 13.408], [-2.673, 3.567, 13.452], [-9.209, -2.489, 13.665], [-4.225, 6.442, 13.602], [-4.551, -0.892, 13.634], [-2.12, -0.653, 14.154], [-6.683, 4.886, 14.207], [-10.112, 0.518, 14.488], [-6.739, -0.993, 14.793], [-1.828, 7.879, 14.911], [-4.518, 3.426, 14.966], [-9.363, 2.932, 15.196], [-2.16, 1.941, 15.227], [-6.479, 7.33, 15.243], [-7.925, 0.903, 16.228], [-5.333, 5.337, 16.53], [-0.919, -0.08, 16.408], [-4.415, 0.322, 16.476], [-2.133, 4.986, 16.648], [-8.806, 5.87, 16.357], [-6.96, 3.304, 16.282], [-4.146, 7.69, 16.478], [-9.52, -1.033, 16.506], [-7.064, -1.323, 17.523], [-4.584, 3.011, 17.566], [-1.595, 7.941, 17.521], [-6.519, 7.581, 17.855], [-2.115, 1.997, 17.933], [-9.018, 2.993, 17.972], [-6.546, 1.598, 18.339], [-4.35, 6.274, 18.72], [-8.924, -2.951, 18.376], [-5.475, -0.52, 19.511], [-3.092, 3.981, 19.464], [-9.795, 4.984, 19.72], [-3.9, 9.143, 19.353], [-9.025, 0.017, 19.347], [-6.651, 4.46, 19.358], [-4.103, 1.568, 19.732], [-1.794, 6.25, 19.463], [-8.589, 7.229, 19.763], [-6.055, 7.254, 20.431], [-1.72, 1.948, 20.694], [-9.034, 2.691, 20.692]]}}, {"contact_face": "(10-11)", "contact_strains_percent": [1.0, -6.3], "area_angstrom2": 64.1, "formula": "Ir40La9Si78", "electron_barrier_eV": 0.6, "hole_barrier_eV": 0.52, "interface_energy_J_per_m2": -1.84, "depth_of_the_deepest_atom_whose_bonding_differs_from_the_bulks_angstrom": 4.0, "k_mesh": [4, 4, 1], "largest_force_eV_per_angstrom": 0.101, "relaxation_settled": true, "thickest_mixed_layer_angstrom": 4.0, "contact_atoms": 49, "contact_atoms_over_3.6_angstrom_from_the_semiconductors": 18, "structure_from_the_learned_potential": {"lattice_angstrom": [[0.0, 6.662, 0.0], [-9.616, -3.331, 0.0], [3.813, 0.437, 36.629]], "species": ["Ir", "Ir", "Ir", "Ir", "Si", "La", "La", "Ir", "Ir", "Ir", "Si", "Ir", "Si", "Si", "Si", "Si", "Ir", "Ir", "Ir", "Ir", "Si", "Si", "Si", "Ir", "Si", "Si", "Si", "Si", "Si", "Si", "Si", "Si", "Si", "Si", "Si", "Si", "Si", "Si", "Si", "Si", "Si", "Si", "Si", "Si", "Si", "Si", "Si", "Si", "Si", "Si", "Si", "Si", "Si", "Si", "Si", "Si", "Si", "Si", "Si", "Si", "Si", "Si", "Si", "Si", "Si", "Si", "Si", "Si", "Si", "Si", "Si", "Si", "Si", "Si", "Si", "Si", "Si", "Si", "Si", "Si", "Si", "Si", "Si", "Si", "Si", "Si", "Si", "Si", "Ir", "La", "Si", "Ir", "Ir", "Si", "Ir", "Ir", "Si", "Si", "Si", "La", "La", "Ir", "Ir", "Ir", "Ir", "Ir", "Ir", "Ir", "Ir", "Ir", "Ir", "La", "La", "Ir", "Ir", "Ir", "Ir", "Ir", "Ir", "Ir", "Ir", "Ir", "Ir", "La", "La", "Ir", "Ir"], "cartesian_positions_angstrom": [[-2.336, 4.068, -15.27], [-7.381, 2.542, -15.134], [-3.584, 0.458, -14.856], [-8.36, -1.716, -14.64], [-7.628, 0.49, -13.986], [-0.88, 6.077, -13.722], [-4.854, 4.784, -13.744], [-0.307, 3.169, -13.183], [-5.474, 1.826, -13.37], [-2.722, 2.161, -13.211], [-7.514, 3.359, -12.885], [-7.498, -1.006, -12.142], [-1.176, 1.604, -11.411], [-4.074, 2.352, -11.315], [-9.228, 1.036, -11.311], [-5.768, 0.467, -11.474], [-3.409, 0.121, -10.876], [-2.023, 3.764, -10.829], [-8.913, 3.479, -10.864], [-6.098, 3.484, -10.764], [-1.329, 5.932, -10.237], [-4.196, 4.68, -10.339], [-7.568, -1.442, -9.856], [-7.412, 0.98, -9.901], [-3.737, -0.014, -8.456], [-1.928, 3.321, -8.449], [-5.788, 3.232, -8.386], [-9.588, 3.265, -8.316], [-3.833, 4.407, -7.514], [-5.658, 1.034, -7.506], [-1.884, 1.117, -7.494], [-0.067, 4.386, -7.442], [-7.692, -0.101, -7.827], [-7.653, -2.402, -7.384], [-7.693, -2.221, -5.104], [-3.846, 4.442, -5.104], [-5.77, 1.11, -5.104], [0.0, 4.442, -5.104], [-1.923, 1.11, -5.104], [-5.77, -1.11, -4.318], [-1.923, 5.552, -4.318], [-3.846, 2.221, -4.318], [-7.693, 2.221, -4.318], [0.0, 2.221, -4.318], [-5.77, -1.11, -1.963], [-1.923, 5.552, -1.963], [-3.846, 2.221, -1.963], [-7.693, 2.221, -1.963], [0.0, 2.221, -1.963], [-3.846, 0.0, -1.178], [0.0, 6.662, -1.178], [-1.923, 3.331, -1.178], [-5.77, 3.331, -1.178], [-7.693, 0.0, -1.178], [-3.846, 0.0, 1.178], [0.0, 6.662, 1.178], [-1.923, 3.331, 1.178], [-5.77, 3.331, 1.178], [-7.693, 0.0, 1.178], [-1.923, 1.11, 1.963], [-7.693, -2.221, 1.963], [0.0, 4.442, 1.963], [-3.846, 4.442, 1.963], [-5.77, 1.11, 1.963], [-1.923, 1.11, 4.318], [-7.693, -2.221, 4.318], [0.0, 4.442, 4.318], [-3.846, 4.442, 4.318], [-5.77, 1.11, 4.318], [0.0, 2.221, 5.104], [-5.77, -1.11, 5.104], [-7.693, 2.221, 5.104], [-1.923, 5.552, 5.104], [-3.846, 2.221, 5.104], [-7.66, 2.264, 7.376], [-0.019, 2.23, 7.428], [-1.862, 5.522, 7.474], [-3.894, 2.212, 7.505], [-5.782, -1.159, 7.578], [-9.533, -3.295, 8.198], [-1.942, 3.28, 8.244], [-7.802, 0.1, 8.238], [-3.76, -0.038, 8.314], [-5.839, 3.244, 8.478], [-8.258, 1.174, 10.433], [-2.686, -0.398, 10.504], [-8.909, 3.48, 10.502], [-2.009, 3.017, 10.579], [-6.563, 2.931, 10.74], [-5.92, -0.493, 10.805], [-4.181, 3.746, 11.243], [-0.81, 4.936, 11.464], [-1.168, 0.992, 11.64], [-9.386, -0.517, 11.989], [-3.385, -0.958, 12.666], [-7.661, -2.062, 12.692], [-5.487, 2.291, 12.69], [-5.529, -1.624, 13.659], [-1.057, -0.175, 13.678], [-2.827, 2.782, 13.734], [-8.035, 1.349, 13.823], [-4.93, 0.616, 14.224], [-0.039, 2.058, 14.284], [-5.89, 3.05, 14.967], [-1.134, 4.593, 15.106], [-7.301, -1.465, 15.324], [-2.643, 0.071, 15.35], [-6.51, 0.713, 16.408], [-1.684, 2.25, 16.463], [-4.226, 1.815, 16.652], [-9.023, 0.084, 16.661], [-9.193, 3.389, 16.779], [-4.359, 5.022, 16.78], [-1.569, 4.556, 17.718], [-6.338, 2.991, 17.67], [-2.393, 0.374, 18.194], [-7.13, -1.221, 18.156], [-3.132, 2.819, 18.78], [-7.902, 1.26, 18.647], [-2.891, 5.158, 19.972], [-7.722, 3.484, 19.93], [-5.236, 4.089, 19.758], [-0.401, 5.71, 19.763], [-5.213, 0.837, 19.716], [-0.294, 2.63, 19.632], [-2.164, 0.787, 20.925], [-6.981, -1.072, 21.176]]}, "structure_relaxed_in_r2scan": {"lattice_angstrom": [[0.0, 6.662, 0.0], [-9.616, -3.331, 0.0], [3.87, 0.541, 36.678]], "species": ["Ir", "Ir", "Ir", "Ir", "Si", "La", "La", "Ir", "Ir", "Ir", "Si", "Ir", "Si", "Si", "Si", "Si", "Ir", "Ir", "Ir", "Ir", "Si", "Si", "Si", "Ir", "Si", "Si", "Si", "Si", "Si", "Si", "Si", "Si", "Si", "Si", "Si", "Si", "Si", "Si", "Si", "Si", "Si", "Si", "Si", "Si", "Si", "Si", "Si", "Si", "Si", "Si", "Si", "Si", "Si", "Si", "Si", "Si", "Si", "Si", "Si", "Si", "Si", "Si", "Si", "Si", "Si", "Si", "Si", "Si", "Si", "Si", "Si", "Si", "Si", "Si", "Si", "Si", "Si", "Si", "Si", "Si", "Si", "Si", "Si", "Si", "Si", "Si", "Si", "Si", "Ir", "La", "Si", "Ir", "Ir", "Si", "Ir", "Ir", "Si", "Si", "Si", "La", "La", "Ir", "Ir", "Ir", "Ir", "Ir", "Ir", "Ir", "Ir", "Ir", "Ir", "La", "La", "Ir", "Ir", "Ir", "Ir", "Ir", "Ir", "Ir", "Ir", "Ir", "Ir", "La", "La", "Ir", "Ir"], "cartesian_positions_angstrom": [[-2.369, 3.947, -15.341], [-7.418, 2.476, -15.148], [-3.624, 0.427, -14.937], [-8.41, -1.805, -14.67], [-7.686, 0.408, -14.026], [-0.911, 5.956, -13.795], [-4.81, 4.69, -13.806], [-0.333, 3.125, -13.19], [-5.471, 1.69, -13.413], [-2.733, 2.014, -13.19], [-7.506, 3.284, -12.902], [-7.512, -1.1, -12.198], [-1.216, 1.517, -11.397], [-4.097, 2.329, -11.319], [-9.282, 0.978, -11.313], [-5.793, 0.382, -11.529], [-3.461, 0.115, -10.844], [-2.052, 3.689, -10.815], [-8.953, 3.419, -10.878], [-6.115, 3.429, -10.781], [-1.387, 5.876, -10.29], [-4.205, 4.648, -10.474], [-7.575, -1.459, -9.899], [-7.43, 0.969, -9.985], [-3.758, -0.019, -8.429], [-1.958, 3.303, -8.437], [-5.804, 3.234, -8.394], [-9.584, 3.265, -8.342], [-3.842, 4.401, -7.497], [-5.664, 1.04, -7.489], [-1.896, 1.103, -7.503], [-0.094, 4.386, -7.444], [-7.701, -0.062, -7.887], [-7.664, -2.372, -7.402], [-7.693, -2.221, -5.104], [-3.846, 4.442, -5.104], [-5.77, 1.11, -5.104], [0.0, 4.442, -5.104], [-1.923, 1.11, -5.104], [-5.77, -1.11, -4.318], [-1.923, 5.552, -4.318], [-3.846, 2.221, -4.318], [-7.693, 2.221, -4.318], [0.0, 2.221, -4.318], [-5.77, -1.11, -1.963], [-1.923, 5.552, -1.963], [-3.846, 2.221, -1.963], [-7.693, 2.221, -1.963], [0.0, 2.221, -1.963], [-3.846, 0.0, -1.178], [0.0, 6.662, -1.178], [-1.923, 3.331, -1.178], [-5.77, 3.331, -1.178], [-7.693, 0.0, -1.178], [-3.846, 0.0, 1.178], [0.0, 6.662, 1.178], [-1.923, 3.331, 1.178], [-5.77, 3.331, 1.178], [-7.693, 0.0, 1.178], [-1.923, 1.11, 1.963], [-7.693, -2.221, 1.963], [0.0, 4.442, 1.963], [-3.846, 4.442, 1.963], [-5.77, 1.11, 1.963], [-1.923, 1.11, 4.318], [-7.693, -2.221, 4.318], [0.0, 4.442, 4.318], [-3.846, 4.442, 4.318], [-5.77, 1.11, 4.318], [0.0, 2.221, 5.104], [-5.77, -1.11, 5.104], [-7.693, 2.221, 5.104], [-1.923, 5.552, 5.104], [-3.846, 2.221, 5.104], [-7.658, 2.248, 7.382], [-0.024, 2.215, 7.432], [-1.84, 5.513, 7.472], [-3.902, 2.214, 7.49], [-5.787, -1.183, 7.57], [-9.523, -3.303, 8.225], [-1.953, 3.268, 8.224], [-7.81, 0.077, 8.258], [-3.75, -0.042, 8.272], [-5.836, 3.226, 8.476], [-8.27, 1.181, 10.439], [-2.669, -0.339, 10.45], [-8.868, 3.511, 10.528], [-2.029, 3.06, 10.562], [-6.553, 2.917, 10.724], [-5.872, -0.44, 10.759], [-4.21, 3.698, 11.243], [-0.814, 4.973, 11.425], [-1.183, 1.035, 11.593], [-9.375, -0.495, 11.944], [-3.414, -0.94, 12.577], [-7.626, -2.054, 12.66], [-5.445, 2.309, 12.679], [-5.499, -1.621, 13.622], [-1.044, -0.198, 13.59], [-2.786, 2.833, 13.74], [-7.979, 1.33, 13.781], [-4.849, 0.634, 14.229], [-0.02, 2.053, 14.24], [-5.816, 3.059, 14.965], [-1.04, 4.652, 15.126], [-7.246, -1.438, 15.311], [-2.546, 0.128, 15.356], [-6.472, 0.763, 16.412], [-1.644, 2.33, 16.493], [-4.149, 1.776, 16.622], [-8.945, 0.045, 16.603], [-9.112, 3.444, 16.789], [-4.292, 5.067, 16.814], [-1.51, 4.614, 17.72], [-6.274, 3.004, 17.687], [-2.332, 0.424, 18.239], [-7.098, -1.193, 18.188], [-3.105, 2.872, 18.752], [-7.917, 1.297, 18.597], [-2.88, 5.182, 19.969], [-7.717, 3.519, 19.844], [-5.215, 4.123, 19.793], [-0.38, 5.764, 19.806], [-5.221, 0.855, 19.692], [-0.292, 2.654, 19.595], [-2.157, 0.83, 20.923], [-6.976, -1.112, 21.227]]}}], "notes_on_the_results": {"notes": ["at hole barriers under 0.25 eV the Fermi level is inside r²SCAN's own valence band, whose holes may hold the barrier up", "in all of its cells the two crystals have mixed, so the interface isn't abrupt: the barrier there is that of the mixed layer found, and not of the contact's own crystal and face, and the interface energy includes the heat of that reaction, as far as this thin cell and short search let it go", "the search could add or remove atoms at the chemical potentials given, as if from a reservoir, and the interface energy includes what that gained; had the two crystals been their only source, with pure elements left over, the same cells would give −1.78 J/m², or less if those elements reacted in turn"]}, "run_times": ["structure search with the learned potential PET-MAD, 7 runs (127 to 235 atoms): 716 to 1,381 s each on 16 vCPUs (AMD EPYC, Intel Xeon).", "r²SCAN relaxation in our DFT code, 4 runs (127 to 200 atoms): 393 to 696 s each on 16 vCPUs (AMD EPYC, Intel Xeon).", "r²SCAN single point in our DFT code (131 atoms): 691 s on 16 vCPUs (AMD EPYC).", "r²SCAN single point in our DFT code, 2 runs (127 to 188 atoms): 153 to 164 s each on 16 vCPUs (AMD EPYC, Intel Xeon).", "r²SCAN single point in our DFT code (200 atoms): 195 s on 60 vCPUs (AMD EPYC)."]}